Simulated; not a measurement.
{"formula": "CaMnGa4", "space_group": "Pmma", "property": "orbital make-up of the electronic states", "method": {"name": "r²SCAN, with Löwdin's projections of the states", "program": "our DFT code", "known_error": "In our tests on 61 crystals, our DFT code and VASP agreed within 0.05 eV on a centre and 1 point on a share nine times in ten, but another choice of orbitals often changes a share by 10 to 60% of itself, and typically moves a centre by 0.1 eV, or by 0.3 for an early metal's d and 0.7 for a metal's p."}, "notes": ["Our DFT code projects the states on free atoms' orbitals, made orthogonal by Löwdin's method, and our own script averages over energy, so counts and shares are approximate.", "A shell's centre is the mean energy of the middle 80% of its filled states, over all its element's atoms, and its marks are the means around their 10% and 90% points. Its count includes its share of the bonds, so a formally empty shell has one too.", "Energies are from the Fermi level, and states are counted down to −12 eV, or −17 for Ga 4s and Ga 4p. A shell may have gaps between its marks, so its centre is a mean and needn't be a level. Weight in a distant band can pull a mark far out, and the centre too.", "Densities of states are of both spins, and are converged to about 5%, except beside narrow peaks and in dips. Those at the Fermi level are averaged over about 0.1 eV, so beside a steep edge they take in its tail.", "The rest of the states lies in shells that aren't named, such as most elements' outer s, or in no orbital, as between the atoms. Most metals' empty p shells aren't projected on, so their neighbours' counts and shares take in part of that weight.", "The empty d shell of Ca is projected on for the shares, and not for the counts.", "The d shell of Ca is wide enough to take in part of the neighbours' states, so its weight at the Fermi level can be too high.", "The remaining notes are on the crystal's structure and ground state.", "r²SCAN can give a metal moments that are too large, or that the real one lacks, and can choose the wrong order."], "values": {"filled_shells": {"Mn 3d": {"electrons_per_atom": 5.8, "centre_eV": -2.48, "lower_mark_eV": -4.2, "upper_mark_eV": -0.7}, "Ga 4s": {"electrons_per_atom": 1.2, "centre_eV": -6.17, "lower_mark_eV": -9.6, "upper_mark_eV": -2.1}, "Ga 4p": {"electrons_per_atom": 2.3, "centre_eV": -3.28, "lower_mark_eV": -8.0, "upper_mark_eV": -0.7}}, "states_at_the_fermi_level_per_eV_per_atom": 0.41, "mean_states_per_eV_per_atom_in_ranges_from_the_fermi_level": {"−1.5 to 0 eV": 0.48, "−0.3 to 0 eV": 0.42, "0 to 0.3 eV": 0.39, "0 to 1.5 eV": 0.42}, "shares_at_the_fermi_level_percent": {"Ga 4p": 41, "Mn 3d": 37, "Ca 3d": 10, "Ga 4s": 8, "the rest": 4}, "states_at_the_fermi_level_per_eV_per_atom_of_its_element": {"Ca 3d": 0.25, "Mn 3d": 0.91, "Ga 4s": 0.047, "Ga 4p": 0.25}}, "structure": {"cell": {"a": 7.8, "b": 3.995, "c": 6.997}, "sites": [["Ca", "2e", 0.25, 0, 0.3738], ["Mn", "2e", 0.25, 0, 0.8016], ["Ga", "2a", 0, 0, 0], ["Ga", "2f", 0.25, 0.5, 0.0479], ["Ga", "4j", 0.063, 0.5, 0.6864]], "relaxed_in": "r²SCAN", "starting_structure": "a calculated one from the Alexandria database"}, "ground_state": {"method": "r²SCAN", "program": "our DFT code", "energy_above_hull_meV_per_atom": 118, "magnetic_order": "antiferromagnetic"}, "notes_on_the_results": {"notes": ["Within 1.5 eV of the Fermi level the density of states, per eV and atom and averaged over about 0.1 eV, is highest (0.74) at the upper end of that range. Within 1.5 eV of the Fermi level it is lowest (0.27) at +0.65 eV."]}, "run_times": {"this_property": ["Our DFT code, r²SCAN single point with density of states, 2 runs (24 atoms, 135 k-points, 765-point k-mesh for the density of states, spin-polarised): 85 s to 1.8 min each on 16 vCPUs (AMD EPYC).", "Of these, the runs added for the analysis of the shells (methods run: r²SCAN) used 28 vCPU-minutes.", "Of these, the runs added for the analysis of the Fermi level (methods run: r²SCAN) used 23 vCPU-minutes.", "A calculation may also rest on runs that weren't added for it."]}}